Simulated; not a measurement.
{"formula": "Hf4VBi2", "space_group": "I4/mcm", "property": "optical response and colour of a metal", "method": {"name": "r²SCAN", "program": "dft", "known_error": "In our tests on 21 metals, its reflectance near 633 nm missed the measured one by 4 percentage points in the median, but by 19 to 28 in copper, TiN and AuAl₂, and in an earlier test by 38 in VN."}, "notes": ["The spectrum is that of independent particles, without local fields or spin–orbit coupling. The free electrons' damping isn't calculated, but taken as 0.1 eV. The transitions between bands are smeared by 0.1 eV, and their lifetimes, which would smooth peaks and dips, are left out.", "A reflectance is a flat surface's at normal incidence, and the colour is that of its mirror reflection in daylight. They and ε are means over polarisations. The film is free-standing and has that mean ε, and the sunlight is AM1.5G. The sphere is far smaller than the wavelength, and a value for a range is a mean over photon energy.", "The lowest plasmon is taken as the first energy at which ε₁ rises through zero with an ε₂ under 2, or under 5 if that zero is sharp. The strongest peak of energy loss can lie far higher. Over 8 eV ε₁ often grazes zero, so the plasmon can be many eV wide, and another zero could have counted. Its energy hasn't been tested against measurement."], "structure": {"cell": {"a": 11.05, "c": 5.454}, "sites": [["Hf", "16k", 0.0813, 0.1954, 0], ["V", "4a", 0, 0, 0.25], ["Bi", "8h", 0.1401, 0.6401, 0]], "relaxed_in": "r²SCAN", "starting_structure": "a guess, made by putting other elements into another crystal's structure, and relaxing or resizing it with learned potentials"}, "values": {"unscreened_plasma_energy_of_free_electrons_eV": 2.18, "least_unscreened_plasma_energy_over_polarisations_eV": 1.44, "polarisation_of_plasmon_and_onset": "along c", "lowest_plasmon_eV": 15.91, "interband_onset_eV": null, "reflectance_percent": {"450 nm": 52, "550 nm": 53, "633 nm": 52, "650 nm": 51}, "permittivity_at_633_nm": {"ε1": 15, "ε2": 25}, "interband_ε2": {"0.5 eV": 24, "0.75 eV": 18, "1 eV": 19, "1.25 eV": 19, "1.5 eV": 23, "2 eV": 25, "3 eV": 17, "5 eV": 12}, "colour_CIELAB": {"L*": 78, "a*": -1, "b*": 1, "C*": 1}, "sunlight_absorbed_by_an_opaque_piece_percent": 49, "daylight_through_a_10_nm_film_percent": 17, "width_of_hyperbolic_range_eV": 0.0, "absorption_of_a_small_sphere_in_water_um2_per_um3": {"400 to 700 nm": 11, "700 to 1350 nm": 3.4}, "mean_interband_ε2_from_800_to_2500_nm": 20}, "ground_state": {"method": "r²SCAN", "program": "dft", "energy_above_hull_meV_per_atom": 0, "magnetic_order": "none"}, "notes_on_the_results": {"notes": ["The free electrons' plasma energy is 2.18 eV (1.4 across c and 3.2 along c). The plasmon is given for light polarised along c, where the crystal conducts best. That polarisation's ε₁ first rises through zero at 0.66 eV, but with an ε₂ of 23 that is too damped to count as a plasmon. The lowest zero that is sharp, or has little loss, is the plasmon at 15.91 eV.", "Up to 8 eV, the mean ε₂ of the transitions between bands has a local peak of 26 at 2.1 eV. For light polarised along c, the ε₂ of the transitions between bands is already over 1 at 0.3 eV, the lowest energy that is looked at, so no onset is given. A clear window, in which it stays under 1 just above the plasmon, is looked for only where the plasmon lies under 5 eV.", "The absorption of a small sphere of it in water has no strong, clear peak between 0.5 and 5 eV, but rises to 45 μm² per μm³ by 5 eV. The sphere's plasmon needs ε₁ near −3.5 and a small ε₂.", "From 3.82 eV to 4.39 eV, ε₁ is negative for one polarisation and positive for another, and that is the widest of several such stretches. But to count as hyperbolic it has to be larger in size than ε₂ in both, and no such range is 0.05 eV wide. Within that stretch it comes nearest at 4.12 eV, where ε is 1.4 + 13i across c and −0.96 + 14i along c."]}, "run_times": {"this_property": ["r²SCAN single point with independent-particle optics (14 atoms, 180 k-points, 90-point k-mesh for the optics, 291 bands, k·p interpolation between the k-points): 4.0 min on 4 vCPUs (Intel Xeon)."]}}